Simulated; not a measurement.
{"series": "Mo adatoms on faces of Al", "what_changes": "the face", "about": "These values are gathered from the members' own records, and the series may have further members that aren't given here. A pair of members is compared in the methods that have both. The methods disagree on it if two put it in opposite orders, each by more than any stated margin, and it's otherwise too close to tell if one is within that margin. Signs are counted likewise. A percentage is null where the mean size is within the margin. Agreement between methods doesn't show that they're right.", "quantities": [{"quantity": "barrier for exchange with a surface atom, in eV", "methods_and_checks": ["Plane-wave PAW in the DFT code. Sites and paths were searched on a learned potential that was corrected to each member's first method, and were converged in every semilocal one, while any hybrid's values are single points. In an exchange the adatom takes a surface atom's place, and that atom becomes the adatom. On flat faces, mostly of metals, r²SCAN+rVV10's barriers have a median error of 26% against 87 measurements, which misses our mark of 20%."], "members": [{"member": "Al(100)", "note": "Its own record lists a doubt, and the adatom is only metastable on the surface.", "r²SCAN+rVV10": 0.172, "PBEsol": 0.097, "RPBE": 0.11}, {"member": "Al(110)", "note": "Its own record lists a doubt, and the adatom is only metastable on the surface. A rearranged structure has an adsorption energy of -5.59 eV in r²SCAN+rVV10.", "r²SCAN+rVV10": 0.135, "PBEsol": 0.105, "RPBE": 0.124}, {"member": "Al(111)", "note": "Its own record lists a doubt.", "r²SCAN+rVV10": 0.634, "PBEsol": 0.15, "RPBE": 0.136}], "agreement": {"margin": 0.02, "all methods": {"on_each_member's_sign": {"agree": 3, "disagree": 0}, "on_each_pair's_order": {"agree": 1, "disagree": 0, "too_close_to_tell": 2}}, "PBEsol against r²SCAN+rVV10": {"on_each_member's_sign": {"agree": 3, "disagree": 0}, "on_each_pair's_order": {"agree": 2, "disagree": 0, "too_close_to_tell": 1}, "mean_difference": -0.196, "mean_absolute_difference_as_percent_of_the_mean_size": 62.6, "mean_absolute_difference_in_changes_between_members_as_percent_of_their_mean_size": 91.0}, "RPBE against r²SCAN+rVV10": {"on_each_member's_sign": {"agree": 3, "disagree": 0}, "on_each_pair's_order": {"agree": 1, "disagree": 0, "too_close_to_tell": 2}, "mean_difference": -0.19, "mean_absolute_difference_as_percent_of_the_mean_size": 60.7, "mean_absolute_difference_in_changes_between_members_as_percent_of_their_mean_size": 97.6}}}, {"quantity": "adsorption energy, in eV", "methods_and_checks": ["Plane-wave PAW in the DFT code. Sites and paths were searched on a learned potential that was corrected to each member's first method, and were converged in every semilocal one, while any hybrid's values are single points. An adsorption energy is from the clean slab and the free atom, and is negative where the atom binds. Against 26 measured adsorption energies of metal atoms, nearly all on metals, r²SCAN+rVV10's median error is 26% (0.53 eV; always guessing the measured median gives 15%), and it binds too strongly in 21. That misses our mark of 10%."], "members": [{"member": "Al(100)", "note": "Its own record lists a doubt, and the adatom is only metastable on the surface.", "r²SCAN+rVV10": -3.436, "PBEsol": -4.683, "RPBE": -3.61}, {"member": "Al(110)", "note": "Its own record lists a doubt, and the adatom is only metastable on the surface. A rearranged structure has an adsorption energy of -5.59 eV in r²SCAN+rVV10.", "r²SCAN+rVV10": -4.307, "PBEsol": -5.509, "RPBE": -4.309}, {"member": "Al(111)", "note": "Its own record lists a doubt.", "r²SCAN+rVV10": -2.589, "PBEsol": -3.653, "RPBE": -2.657}], "agreement": {"margin": 0.02, "all methods": {"on_each_member's_sign": {"agree": 3, "disagree": 0}, "on_each_pair's_order": {"agree": 3, "disagree": 0}}, "PBEsol against r²SCAN+rVV10": {"on_each_member's_sign": {"agree": 3, "disagree": 0}, "on_each_pair's_order": {"agree": 3, "disagree": 0}, "mean_difference": -1.17, "mean_absolute_difference_as_percent_of_the_mean_size": 34.0, "mean_absolute_difference_in_changes_between_members_as_percent_of_their_mean_size": 10.7}, "RPBE against r²SCAN+rVV10": {"on_each_member's_sign": {"agree": 3, "disagree": 0}, "on_each_pair's_order": {"agree": 3, "disagree": 0}, "mean_difference": -0.0813, "mean_absolute_difference_as_percent_of_the_mean_size": 2.4, "mean_absolute_difference_in_changes_between_members_as_percent_of_their_mean_size": 10.0}}}]}